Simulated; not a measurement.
{"formula": "AuRhCl4", "space_group": "C2/c", "property": "spin–orbit splittings at the band edges", "method": {"name": "r²SCAN with spin–orbit coupling", "program": "dft", "known_error": "In our tests on 11 semiconductors with no atom heavier than tellurium, r²SCAN's split-off energies were typically 5% under the measured ones (in Carrier and Wei, arXiv:cond-mat/0403409), while its gaps are usually too narrow, and its spin splittings have had only one test against measurement (Sakano et al., arXiv:1205.3005)."}, "notes": ["The bands, and so the gap, were made self-consistent with spin–orbit coupling, with no atom moved.", "The crystal has an inversion, which with time reversal keeps every level twofold, so no band's spins are split.", "Coordinates of k are in the reciprocal axes of the conventional cell.", "The remaining notes are on the crystal's structure and ground state.", "In our tests on compounds of Rh, Ir, Pd, Pt or Au with oxygen or a halogen, the gap in r²SCAN+rVV10 was typically 30 to 50% narrower than HSE06's, which may itself be too wide."], "values": {"r²SCAN_gap_without_the_coupling_eV": 1.99, "r²SCAN_gap_with_the_coupling_eV": 1.93, "valence_top_at": "near k = (0.57, 0.01, −0.08)", "conduction_bottom_at": "near k = (0.37, 0.99, 0.46)", "valence_spin_splitting_meV": 0, "valence_spin_splitting_coefficient_α_eV_Å": 0, "conduction_spin_splitting_meV": 0, "conduction_spin_splitting_coefficient_α_eV_Å": 0}, "structure": {"cell": {"a": 6.615, "b": 16.237, "c": 5.986, "beta": 89.98}, "sites": [["Au", "4e", 0, 0.1559, 0.25], ["Rh", "4e", 0, 0.5526, 0.25], ["Cl", "8f", 0.2006, 0.4517, 0.0728], ["Cl", "8f", 0.1927, 0.3434, 0.5821]], "relaxed_in": "r²SCAN+rVV10", "starting_structure": "a calculated one from the Alexandria database"}, "ground_state": {"method": "r²SCAN+rVV10", "program": "dft", "energy_above_hull_meV_per_atom": 70, "magnetic_order": "none"}, "notes_on_the_results": {"notes": ["Without the coupling, neither edge is a threefold level that lies clear of the other bands, so no split-off energy is given."]}, "run_times": {"this_property": ["r²SCAN single point, 2 runs (12 atoms): 12 s (32 k-points) and 24 s (135 k-points) on 4 vCPUs (Intel Xeon).", "r²SCAN single point with band energies, 2 runs (12 atoms, 32 k-points): 4 s (bands at 66 k-points) and 9 s (bands at 70 k-points) on 16 vCPUs.", "r²SCAN single point with band energies (12 atoms, 32 k-points, bands at 30 k-points): 16 s on 4 vCPUs (Intel Xeon).", "r²SCAN+SOC single point with band energies (12 atoms, 32 k-points, with a search for the band edges over many further k-points): 28 s on 16 vCPUs (Intel Xeon).", "Together these used 14 vCPU-minutes."]}}